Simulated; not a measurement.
{"formula": "Pd6Pt2Ge", "space_group": "P-1", "property": "optical response and colour of a metal", "method": {"name": "r²SCAN", "program": "dft", "known_error": "In our tests on 21 metals, its reflectance near 633 nm missed the measured one by 4 percentage points in the median, but by 19 to 28 in copper, TiN and AuAl₂, and in an earlier test by 38 in VN."}, "notes": ["The spectrum is that of independent particles, without local fields or spin–orbit coupling. The free electrons' damping isn't calculated, but taken as 0.1 eV. The transitions between bands are smeared by 0.1 eV, and their lifetimes, which would smooth peaks and dips, are left out.", "A reflectance is a flat surface's at normal incidence, and the colour is that of its mirror reflection in daylight. They and ε are means over polarisations. The film is free-standing and has that mean ε, and the sunlight is AM1.5G. The sphere is far smaller than the wavelength, and a value for a range is a mean over photon energy.", "The lowest plasmon is taken as the first energy at which ε₁ rises through zero with an ε₂ under 2, or under 5 if that zero is sharp."], "values": {"unscreened_plasma_energy_of_free_electrons_eV": 3.89, "least_unscreened_plasma_energy_over_polarisations_eV": 3.46, "polarisation_of_plasmon_and_onset": "in the direction in which the crystal conducts best", "lowest_plasmon_eV": null, "interband_onset_eV": null, "reflectance_percent": {"450 nm": 61, "550 nm": 66, "633 nm": 68, "650 nm": 69}, "permittivity_at_633_nm": {"ε1": -13, "ε2": 21}, "interband_ε2": {"0.5 eV": 157, "0.75 eV": 83, "1 eV": 53, "1.25 eV": 38, "1.5 eV": 29, "2 eV": 21, "3 eV": 11, "5 eV": 5.9}, "plasmonic_quality_−ε1/ε2_at_633_nm": 0.6, "colour_CIELAB": {"L*": 85, "a*": 0, "b*": 4, "C*": 4}, "sunlight_absorbed_by_an_opaque_piece_percent": 29, "daylight_through_a_10_nm_film_percent": 22, "width_of_hyperbolic_range_eV": 0.0, "absorption_of_a_small_sphere_in_water_um2_per_um3": {"400 to 700 nm": 16, "700 to 1350 nm": 3.4}, "mean_interband_ε2_from_800_to_2500_nm": 64}, "structure": {"cell": {"a": 4.732, "b": 4.81, "c": 6.348, "alpha": 81.19, "beta": 73.09, "gamma": 77.77}, "sites": [["Pd", "2i", 0.1083, 0.2208, 0.5534], ["Pd", "2i", 0.329, 0.6679, 0.6704], ["Pd", "2i", 0.4589, 0.896, 0.2166], ["Pt", "2i", 0.2182, 0.4635, 0.1105], ["Ge", "1a", 0, 0, 0]], "relaxed_in": "r²SCAN", "starting_structure": "a calculated one from the Alexandria database"}, "ground_state": {"method": "r²SCAN", "program": "dft", "energy_above_hull_meV_per_atom": 69, "magnetic_order": "none"}, "notes_on_the_results": {"notes": ["The free electrons' plasma energy is 3.89 eV (4.4 at 48° from b, 3.8 at 49° from b and 3.5 at 14° from a). The plasmon is given for light polarised in the direction in which the crystal conducts best. That polarisation's ε₁ first rises through zero at 8.04 eV, but with an ε₂ of 3.1 that is too damped to count as a plasmon. With such a loss a zero counts only if its width is under a fifth of its energy, and this one's width is 6.17 eV. That polarisation has no plasmon up to 24 eV.", "For light polarised in the direction in which the crystal conducts best, the ε₂ of the transitions between bands is already over 1 at 0.3 eV, the lowest energy that is looked at, so no onset is given.", "At 633 nm, depending on the polarisation, the reflectance runs from 66 to 70%, a contrast of 5 points by the unrounded values.", "The absorption of a small sphere of it in water has no strong, clear peak between 0.5 and 5 eV, but rises to 83 μm² per μm³ by 5 eV. The sphere's plasmon needs ε₁ near −3.5 and a small ε₂.", "From 7.81 eV to 8 eV, the highest that is looked at, ε₁ is negative for one polarisation and positive for another. But to count as hyperbolic it has to be larger in size than ε₂ in both, and no such range is 0.05 eV wide. Within that stretch it comes nearest at 7.99 eV, where ε is −0.36 + 3.1i at 6° from b and 0.12 + 3.1i at 28° from c."]}, "run_times": {"this_property": ["r²SCAN single point with independent-particle optics (9 atoms, 486 k-points, 163 bands, k·p interpolation between the k-points): 2.4 min on 16 vCPUs (AMD EPYC)."]}}